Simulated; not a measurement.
{"formula": "La4BBrCl4", "space_group": "C2/m", "property": "optical response and colour of a metal", "method": {"name": "r²SCAN+rVV10", "program": "dft", "known_error": "In our tests on 21 metals, its reflectance near 633 nm missed the measured one by 4 percentage points in the median, but by 19 to 28 in copper, TiN and AuAl₂, and in an earlier test by 38 in VN."}, "notes": ["The spectrum is that of independent particles, without local fields or spin–orbit coupling. The free electrons' damping isn't calculated, but taken as 0.1 eV. The transitions between bands are smeared by 0.1 eV, and their lifetimes, which would smooth peaks and dips, are left out.", "A reflectance is a flat surface's at normal incidence, and the colour is that of its mirror reflection in daylight. They and ε are means over polarisations. The film is free-standing and has that mean ε, and the sunlight is AM1.5G. The sphere is far smaller than the wavelength, and a value for a range is a mean over photon energy. The dip is the lowest clear local minimum from 390 to 750 nm, and its place is only rough.", "r²SCAN+rVV10 misplaces the f levels of La, so the transitions from or to them are unreliable.", "The lowest plasmon is taken as the first energy at which ε₁ rises through zero with an ε₂ under 2, or under 5 if that zero is sharp. The strongest peak of energy loss can lie far higher. Over 8 eV ε₁ often grazes zero, so the plasmon can be many eV wide, and another zero could have counted. Its energy hasn't been tested against measurement."], "structure": {"cell": {"a": 18.158, "b": 4.132, "c": 8.462, "beta": 109.19}, "sites": [["La", "4i", 0.156, 0, 0.1028], ["La", "4i", 0.5037, 0, 0.2204], ["B", "2a", 0, 0, 0], ["Br", "2c", 0, 0, 0.5], ["Cl", "4i", 0.3321, 0, 0.1399], ["Cl", "4i", 0.3251, 0, 0.6478]], "relaxed_in": "r²SCAN+rVV10", "starting_structure": "a calculated one from the Open Quantum Materials Database"}, "values": {"unscreened_plasma_energy_of_free_electrons_eV": 1.95, "least_unscreened_plasma_energy_over_polarisations_eV": 0.74, "polarisation_of_plasmon_and_onset": "in the direction in which the crystal conducts best", "lowest_plasmon_eV": 10.78, "interband_onset_eV": null, "reflectance_percent": {"450 nm": 15, "550 nm": 18, "633 nm": 18, "650 nm": 18}, "permittivity_at_633_nm": {"ε1": 3.0, "ε2": 3.4}, "dip_in_reflectance": {"wavelength_nm": 450, "reflectance_percent": 15}, "interband_ε2": {"0.5 eV": 6.4, "0.75 eV": 1.6, "1 eV": 3.1, "1.25 eV": 6.3, "1.5 eV": 6.1, "2 eV": 3.3, "3 eV": 3.1, "5 eV": 3.5}, "colour_CIELAB": {"L*": 49, "a*": -3, "b*": 4, "C*": 5}, "sunlight_absorbed_by_an_opaque_piece_percent": 75, "daylight_through_a_10_nm_film_percent": 70, "width_of_hyperbolic_range_eV": 0.27, "absorption_of_a_small_sphere_in_water_um2_per_um3": {"400 to 700 nm": 14, "700 to 1350 nm": 11}, "mean_interband_ε2_from_800_to_2500_nm": 4.3}, "ground_state": {"method": "r²SCAN+rVV10", "program": "dft", "energy_above_hull_meV_per_atom": 39, "magnetic_order": "none"}, "notes_on_the_results": {"notes": ["The free electrons' plasma energy is 1.95 eV (3.1 along b, 1.2 at 18° from c and 0.7 at 37° from a). The plasmon is given for light polarised in the direction in which the crystal conducts best. That polarisation's ε₁ first rises through zero at 1.29 eV, but with an ε₂ of 2.7 that is too damped to count as a plasmon. With such a loss a zero counts only if its width is under a fifth of its energy, and this one's width is 0.62 eV. The lowest zero that is sharp, or has little loss, is the plasmon at 10.78 eV.", "Up to 8 eV, the mean ε₂ of the transitions between bands has local peaks of 7.3 at 0.4 eV, 6.3 at 1.4 eV, 3.9 at 3.4 eV and 3.5 at 5.0 eV. For light polarised in the direction in which the crystal conducts best, the ε₂ of the transitions between bands is already over 1 at 0.3 eV, the lowest energy that is looked at, so no onset is given. But it falls under 1 higher up. Counting only energies below 5 eV, it stays there longest from 0.50 eV, and that stretch ends at 0.79 eV. A clear window, in which it stays under 1 just above the plasmon, is looked for only where the plasmon lies under 5 eV.", "At 633 nm, depending on the polarisation, the reflectance runs from 14 to 20%, a contrast of 6 points.", "Between 0.5 and 5 eV, a small sphere of it in water absorbs with its most prominent peak at 3.72 eV, where its cross-section for each volume is 26 μm² per μm³ and ε is 2.2 + 4.1i for the polarisation that absorbs most. By 5 eV that cross-section has risen further, to 35. The sphere's plasmon needs ε₁ near −3.5 and a small ε₂.", "From 0.64 eV to 0.91 eV the crystal is hyperbolic: ε₁ is negative for one polarisation and positive for another, and in both larger in size than ε₂. The loss matters least at 0.75 eV, where ε is −9.0 + 2.9i along b and 4.4 + 1.3i at 26° from c. Its lower end is set by the positive ε₁, and just beyond it ε is 3.8 + 4.0i at 50° from c. Its upper end is set by the negative ε₁, and just beyond it ε is −3.6 + 3.6i along b."]}, "run_times": {"this_property": ["r²SCAN+rVV10 single point with independent-particle optics (10 atoms, 225 k-points, 171 bands, k·p interpolation between the k-points): 54 s on 16 vCPUs (Intel Xeon)."]}}